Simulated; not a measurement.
{"material": "amorphous DyLaO₃ on monolayer MoS₂", "family": "amorphous insulators on monolayer channels", "design": {"channel": "MoS2", "host": "Dy", "guest": "La", "share": 0.5, "nitrogen": 0}, "what": "one periodic stack of partly crystallised DyLaO₃ and monolayer MoS₂, with two interfaces", "formula": "Dy21La21Mo12H8O67S24", "method": "A stack is periodic, with one perfect trigonal prismatic sheet of 12 formula units between the two faces of a film of the insulator. The film was melted and quenched alone by the learned potential PET-MAD, with every mass set to 25 u, and four hydrogens on each face, which extra anions balance (two H₂O in an oxide). Restraints kept it within 21 Å, the anions apart, and each hydrogen on an anion near its face. That potential, with D3's dispersion, laid the sheet on the film and set the stack's height. Then r²SCAN+rVV10 relaxed its atoms for up to about eight steps at Γ, and r²SCAN at one other k-point lined up the sheet and the film's middle by the potentials at their atoms. The insulator's edges are medians over 6 cells of the glass alone, which PET-MAD quenched and r²SCAN relaxed. They are from PBE0 with 1/ε∞ of exact exchange, in one snapshot of PET-MAD's zero-point and 300 K vibrations. The sheet is cut from the 2H crystal, as r²SCAN+rVV10 relaxes that. Its edges are the free sheet's in HSE06, each moved as spin–orbit coupling moves r²SCAN's. The code is our DFT code, but for the crystal, the spin–orbit shifts and the glass's ε∞, which are VASP's.", "check_against_measurements": {"summary": "This method failed its check, against 20 barriers for holes by photoemission on MoS₂ and WS₂ of one or more layers. A change of insulator was 1.31 eV off (root mean square), where 0.5 was allowed and predicting no change gives 1.28. The values were 1.0 eV off, and the worst, one each of TiO₂ and ZnO, 2.5 eV. Three changes of channel on silica were 0.95 eV off, against 0.57. Six conduction edges by internal photoemission were from 0.4 eV too low to 1.4 eV too high. These figures are from before hydrogen was tethered to the anions in the melt. The channel's gap, which the barrier for electrons subtracts, is unchecked, as are the density, the permittivity and the bonds.", "properties": {}}, "known_limit": "Where our DFT code holds a lanthanide's 4f shell in the core, it uses pslibrary's PAW files with an added f projector. That projector was set by agreement with VASP, so a repeat in VASP isn't wholly independent.", "caveats": ["The barriers rest on the dipoles of the film's faces, which the potential and the assumed amount of hydrogen set, and the standard errors leave that out. The potential feels no long-range field, and nothing keeps a film unpolarised. So a stack's barriers are for the film's middle, between faces whose own can differ by 2 eV. An insulator that is grown on a sheet may meet it quite differently, and its screening of the sheet's gap isn't included.", "A stack has a gap if r²SCAN gives it over 0.3 eV at its one k-point. The others are averaged in, and the mean is unsound if they are the majority.", "The learned potential treated Dy as Y. DFT has Dy with its 4f shell in the core, so the edges leave out any 4f levels.", "By our own rule, a cell is partly crystallised if its cations' strongest Bragg peak is over half a perfect crystal's. Glassy ones have 0.15 to 0.4 of it, and some lie between.", "The hybrid's gaps of these glasses can miss those of real films by about 2 eV either way. Silica's is 9.9 eV against a measured 8.9 (Afanas'ev and Stesmans, 2000).", "The quick quench leaves defects in some films, such as molecules of water, or silicon with under four anions."], "this_stack": {"electron_barrier_ev": 3.67, "hole_barrier_ev": -0.481, "r2scan_gap_at_one_k_point_ev": 0.623}, "mean_of_all_stacks": {"electron_barrier_ev": 3.378, "hole_barrier_ev": -0.187, "percent_with_a_gap": 100.0}, "partly_crystallised": true, "strongest_bragg_peak_of_the_cations": 0.653, "closest_pair_across_without_hydrogen": {"atoms": "S–O", "angstrom": 2.69}, "hydrogens_on_no_anion": 0, "oxygens_with_two_or_more_hydrogens": 0, "quench_ps": 15.0, "structure_from_learned_potential": {"lattice_angstrom": [[11.0, 0.0, 0.0], [-5.5, 9.526, 0.0], [0.0, 0.0, 25.408]], "sites_fractional": [["Mo", 0.1793, 0.675, 0.0555], ["S", 0.8422, 0.3405, 0.9958], ["S", 0.8438, 0.3383, 0.1171], ["Mo", 0.3443, 0.0068, 0.0564], ["S", 0.0104, 0.6743, 0.9954], ["S", 0.0128, 0.6748, 0.1174], ["Mo", 0.1773, 0.1722, 0.0567], ["S", 0.8451, 0.8392, 0.997], ["S", 0.846, 0.8418, 0.1186], ["Mo", 0.3465, 0.5083, 0.056], ["S", 0.011, 0.1716, 0.9947], ["S", 0.011, 0.1749, 0.1176], ["Mo", 0.511, 0.8404, 0.0558], ["S", 0.1791, 0.5072, 0.9944], ["S", 0.1798, 0.5073, 0.1151], ["Mo", 0.5107, 0.3386, 0.0583], ["S", 0.1774, 0.0058, 0.9953], ["S", 0.1791, 0.0077, 0.1183], ["Mo", 0.677, 0.6738, 0.0579], ["S", 0.3462, 0.3409, 0.9967], ["S", 0.3432, 0.3406, 0.1182], ["Mo", 0.8444, 0.007, 0.0568], ["S", 0.5128, 0.6737, 0.9949], ["S", 0.5089, 0.6747, 0.1179], ["Mo", 0.6761, 0.1723, 0.0564], ["S", 0.3455, 0.8416, 0.9944], ["S", 0.345, 0.8405, 0.117], ["Mo", 0.8443, 0.5068, 0.057], ["S", 0.5105, 0.1746, 0.9956], ["S", 0.5105, 0.1712, 0.1184], ["Mo", 0.0127, 0.8415, 0.0571], ["S", 0.6756, 0.5063, 0.9975], ["S", 0.6782, 0.5064, 0.1186], ["Mo", 0.0108, 0.3393, 0.0554], ["S", 0.6785, 0.007, 0.995], ["S", 0.6767, 0.0066, 0.1174], ["O", 0.4599, 0.484, 0.5564], ["O", 0.593, 0.0426, 0.7021], ["La", 0.994, 0.8484, 0.3689], ["O", 0.041, 0.4928, 0.2173], ["La", 0.5869, 0.4291, 0.3311], ["La", 0.8899, 0.6959, 0.2519], ["O", 0.0428, 0.9851, 0.8403], ["La", 0.9351, 0.4798, 0.6709], ["Dy", 0.5745, 0.1375, 0.625], ["Dy", 0.9793, 0.1227, 0.4605], ["O", 0.9348, 0.2983, 0.8816], ["O", 0.532, 0.662, 0.367], ["O", 0.1129, 0.0151, 0.4577], ["O", 0.768, 0.8371, 0.8763], ["O", 0.2226, 0.8765, 0.3845], ["Dy", 0.9632, 0.4299, 0.8079], ["O", 0.2847, 0.2222, 0.8821], ["O", 0.1252, 0.8652, 0.2782], ["O", 0.7786, 0.5344, 0.5729], ["O", 0.5184, 0.2938, 0.6607], ["Dy", 0.6036, 0.0973, 0.3409], ["O", 0.7451, 0.8878, 0.7182], ["O", 0.7867, 0.1443, 0.2937], ["La", 0.8954, 0.7378, 0.526], ["O", 0.0207, 0.9224, 0.5815], ["O", 0.8252, 0.2501, 0.6279], ["Dy", 0.6182, 0.0604, 0.496], ["Dy", 0.6597, 0.827, 0.4251], ["La", 0.2911, 0.4677, 0.3679], ["La", 0.8556, 0.1356, 0.7181], ["O", 0.7852, 0.5653, 0.6844], ["O", 0.4021, 0.0427, 0.4711], ["O", 0.6174, 0.9688, 0.5825], ["O", 0.0174, 0.2495, 0.7871], ["O", 0.7444, 0.3381, 0.356], ["La", 0.2169, 0.775, 0.7513], ["O", 0.9884, 0.0663, 0.6681], ["O", 0.4957, 0.5247, 0.8166], ["Dy", 0.2268, 0.7416, 0.3168], ["O", 0.0492, 0.662, 0.8171], ["O", 0.6352, 0.6315, 0.2323], ["O", 0.8721, 0.9095, 0.2749], ["Dy", 0.2883, 0.8046, 0.4529], ["O", 0.7294, 0.0329, 0.8081], ["Dy", 0.259, 0.0951, 0.8065], ["O", 0.5217, 0.5696, 0.6987], ["O", 0.4615, 0.8932, 0.3046], ["Dy", 0.6071, 0.5138, 0.6266], ["La", 0.5725, 0.7709, 0.2876], ["La", 0.5429, 0.8032, 0.6686], ["O", 0.7813, 0.5315, 0.8796], ["Dy", 0.9714, 0.1335, 0.322], ["O", 0.7897, 0.9402, 0.5044], ["O", 0.0721, 0.5087, 0.5839], ["O", 0.8548, 0.2315, 0.4914], ["O", 0.0939, 0.7204, 0.6661], ["Dy", 0.5858, 0.1109, 0.7846], ["O", 0.3664, 0.3624, 0.292], ["O", 0.7234, 0.425, 0.2479], ["La", 0.5185, 0.4049, 0.882], ["La", 0.2295, 0.0505, 0.5364], ["O", 0.7934, 0.7032, 0.7783], ["La", 0.2153, 0.4058, 0.2347], ["O", 0.407, 0.7218, 0.7466], ["O", 0.7875, 0.6629, 0.3291], ["Dy", 0.3155, 0.113, 0.4043], ["O", 0.1038, 0.1654, 0.2456], ["O", 0.0984, 0.5114, 0.7375], ["La", 0.886, 0.0555, 0.5863], ["Dy", 0.857, 0.3857, 0.5449], ["O", 0.6207, 0.2419, 0.5419], ["Dy", 0.2336, 0.4322, 0.5818], ["O", 0.2298, 0.3547, 0.6571], ["O", 0.4412, 0.1638, 0.3302], ["Dy", 0.8874, 0.377, 0.2812], ["La", 0.6082, 0.4388, 0.7488], ["O", 0.0741, 0.3628, 0.3058], ["O", 0.06, 0.2881, 0.4038], ["O", 0.3666, 0.9733, 0.8009], ["Dy", 0.2176, 0.7522, 0.5961], ["O", 0.1462, 0.0863, 0.348], ["O", 0.7843, 0.3293, 0.7552], ["La", 0.9507, 0.4376, 0.4072], ["Dy", 0.9266, 0.0997, 0.8514], ["O", 0.5307, 0.2676, 0.8201], ["Dy", 0.5663, 0.74, 0.5446], ["O", 0.1099, 0.2128, 0.5418], ["O", 0.152, 0.7927, 0.5195], ["O", 0.1447, 0.9577, 0.7327], ["O", 0.4422, 0.3488, 0.4167], ["O", 0.9948, 0.5851, 0.322], ["O", 0.6405, 0.0182, 0.4124], ["O", 0.3261, 0.2634, 0.7482], ["O", 0.8555, 0.5137, 0.4726], ["O", 0.3714, 0.6759, 0.5982], ["O", 0.7072, 0.7568, 0.6102], ["Dy", 0.2522, 0.1094, 0.2764], ["O", 0.337, 0.9958, 0.6099], ["La", 0.9111, 0.817, 0.6915], ["O", 0.6718, 0.6644, 0.4813], ["La", 0.2885, 0.4582, 0.74], ["O", 0.8704, 0.9631, 0.391], ["La", 0.6227, 0.7697, 0.7951], ["Dy", 0.9241, 0.7543, 0.8447], ["O", 0.2054, 0.6148, 0.3995], ["O", 0.3277, 0.6088, 0.2874], ["O", 0.4798, 0.8074, 0.481], ["La", 0.5879, 0.4272, 0.4898], ["La", 0.2458, 0.1438, 0.6713], ["H", 0.5969, 0.5878, 0.1991], ["H", 0.9293, 0.9756, 0.2474], ["H", 0.0252, 0.5151, 0.1825], ["H", 0.6737, 0.4016, 0.215], ["H", 0.7289, 0.8203, 0.9111], ["H", 0.8187, 0.5099, 0.9102], ["H", 0.2257, 0.1639, 0.9101], ["H", 0.9125, 0.3154, 0.9164]]}, "structure_after_r2scan": {"lattice_angstrom": [[11.0, 0.0, 0.0], [-5.5, 9.526, 0.0], [0.0, 0.0, 25.408]], "sites_fractional": [["Mo", 0.1877, 0.688, 0.0596], ["S", 0.8522, 0.3547, 0.9987], ["S", 0.852, 0.3511, 0.1208], ["Mo", 0.3528, 0.0207, 0.0602], ["S", 0.0197, 0.6884, 0.999], ["S", 0.0205, 0.6857, 0.1221], ["Mo", 0.1859, 0.1869, 0.0603], ["S", 0.8549, 0.8545, 0.0], ["S", 0.8535, 0.8548, 0.1232], ["Mo", 0.3554, 0.5224, 0.059], ["S", 0.0199, 0.1856, 0.9982], ["S", 0.0204, 0.1896, 0.1219], ["Mo", 0.5202, 0.8543, 0.0597], ["S", 0.1877, 0.5217, 0.9975], ["S", 0.1891, 0.5209, 0.1193], ["Mo", 0.5204, 0.3536, 0.0608], ["S", 0.1851, 0.0196, 0.9992], ["S", 0.1876, 0.0221, 0.1226], ["Mo", 0.687, 0.6883, 0.0612], ["S", 0.354, 0.3537, 0.9991], ["S", 0.3537, 0.3551, 0.1216], ["Mo", 0.8541, 0.0214, 0.0608], ["S", 0.5229, 0.689, 0.998], ["S", 0.5194, 0.6882, 0.1219], ["Mo", 0.6857, 0.1866, 0.0594], ["S", 0.3536, 0.855, 0.9982], ["S", 0.3536, 0.8539, 0.1215], ["Mo", 0.8529, 0.5202, 0.0604], ["S", 0.5189, 0.1874, 0.9983], ["S", 0.5206, 0.1866, 0.122], ["Mo", 0.0205, 0.8544, 0.0614], ["S", 0.6855, 0.5214, 0.0], ["S", 0.6873, 0.521, 0.1222], ["Mo", 0.0203, 0.3539, 0.0591], ["S", 0.6881, 0.0206, 0.9984], ["S", 0.6861, 0.021, 0.1217], ["O", 0.4561, 0.481, 0.5546], ["O", 0.5852, 0.0378, 0.7004], ["La", 0.9941, 0.8538, 0.3732], ["O", 0.0211, 0.4688, 0.2041], ["La", 0.587, 0.4262, 0.3338], ["La", 0.8945, 0.6923, 0.2557], ["O", 0.0452, 0.9883, 0.8457], ["La", 0.9333, 0.4768, 0.6692], ["Dy", 0.5698, 0.135, 0.6237], ["Dy", 0.9753, 0.1205, 0.4598], ["O", 0.9264, 0.2884, 0.8829], ["O", 0.5301, 0.6576, 0.3637], ["O", 0.1046, 0.0068, 0.4553], ["O", 0.7666, 0.837, 0.8749], ["O", 0.2218, 0.8765, 0.3834], ["Dy", 0.9608, 0.4201, 0.8061], ["O", 0.2852, 0.2075, 0.8884], ["O", 0.1356, 0.8678, 0.2739], ["O", 0.7685, 0.5286, 0.569], ["O", 0.5177, 0.2915, 0.6599], ["Dy", 0.6033, 0.0945, 0.3406], ["O", 0.7405, 0.8856, 0.7157], ["O", 0.7814, 0.1347, 0.2907], ["La", 0.8888, 0.7387, 0.525], ["O", 0.017, 0.9164, 0.5826], ["O", 0.8199, 0.2454, 0.627], ["Dy", 0.6124, 0.054, 0.4966], ["Dy", 0.6558, 0.8228, 0.4239], ["La", 0.2878, 0.4644, 0.366], ["La", 0.8523, 0.1319, 0.716], ["O", 0.7823, 0.5615, 0.681], ["O", 0.3992, 0.0399, 0.4696], ["O", 0.6122, 0.9625, 0.5803], ["O", 0.0112, 0.2413, 0.7876], ["O", 0.748, 0.3353, 0.3498], ["La", 0.2107, 0.768, 0.7513], ["O", 0.988, 0.0682, 0.6666], ["O", 0.4878, 0.5176, 0.8171], ["Dy", 0.2315, 0.7474, 0.3161], ["O", 0.0385, 0.6492, 0.8185], ["O", 0.6371, 0.6313, 0.2273], ["O", 0.8732, 0.9047, 0.2757], ["Dy", 0.2861, 0.8035, 0.452], ["O", 0.72, 0.026, 0.8071], ["Dy", 0.2578, 0.0919, 0.8057], ["O", 0.5242, 0.57, 0.6993], ["O", 0.4632, 0.8933, 0.303], ["Dy", 0.6012, 0.5094, 0.6249], ["La", 0.5709, 0.768, 0.2851], ["La", 0.5383, 0.8012, 0.6654], ["O", 0.7746, 0.5487, 0.8862], ["Dy", 0.9667, 0.1282, 0.3209], ["O", 0.7882, 0.9263, 0.5026], ["O", 0.0688, 0.5048, 0.5828], ["O", 0.85, 0.2098, 0.5002], ["O", 0.0956, 0.7172, 0.6651], ["Dy", 0.5804, 0.104, 0.7819], ["O", 0.3733, 0.3642, 0.2859], ["O", 0.7196, 0.423, 0.2454], ["La", 0.512, 0.3969, 0.8802], ["La", 0.2248, 0.0452, 0.5359], ["O", 0.7909, 0.7007, 0.776], ["La", 0.2151, 0.3994, 0.2334], ["O", 0.4022, 0.7186, 0.7453], ["O", 0.7961, 0.6559, 0.334], ["Dy", 0.3153, 0.1132, 0.4045], ["O", 0.1029, 0.1584, 0.2434], ["O", 0.093, 0.5021, 0.737], ["La", 0.8799, 0.0555, 0.5833], ["Dy", 0.8533, 0.381, 0.5435], ["O", 0.6168, 0.2366, 0.5409], ["Dy", 0.2317, 0.4277, 0.5792], ["O", 0.2371, 0.3546, 0.6543], ["O", 0.441, 0.1616, 0.3312], ["Dy", 0.8798, 0.3647, 0.2754], ["La", 0.609, 0.4352, 0.7463], ["O", 0.0703, 0.356, 0.3021], ["O", 0.0517, 0.2877, 0.4023], ["O", 0.3617, 0.9685, 0.8001], ["Dy", 0.2136, 0.7468, 0.5939], ["O", 0.1479, 0.0901, 0.3469], ["O", 0.7801, 0.3236, 0.7556], ["La", 0.9518, 0.441, 0.4017], ["Dy", 0.915, 0.0915, 0.8498], ["O", 0.5273, 0.2621, 0.8199], ["Dy", 0.5614, 0.7326, 0.542], ["O", 0.1119, 0.2085, 0.5395], ["O", 0.1472, 0.7873, 0.5171], ["O", 0.1363, 0.9518, 0.7354], ["O", 0.4374, 0.348, 0.4141], ["O", 0.0011, 0.5805, 0.3083], ["O", 0.643, 0.0205, 0.4123], ["O", 0.3229, 0.2583, 0.7475], ["O", 0.8472, 0.4959, 0.469], ["O", 0.3674, 0.6708, 0.595], ["O", 0.7023, 0.7507, 0.6085], ["Dy", 0.2555, 0.1069, 0.2766], ["O", 0.3342, 0.9917, 0.6075], ["La", 0.905, 0.8139, 0.6872], ["O", 0.6643, 0.6569, 0.4782], ["La", 0.2889, 0.4554, 0.7379], ["O", 0.8678, 0.9661, 0.3898], ["La", 0.6166, 0.7629, 0.7918], ["Dy", 0.9219, 0.7542, 0.8414], ["O", 0.2047, 0.6156, 0.3958], ["O", 0.322, 0.6073, 0.2825], ["O", 0.4784, 0.8061, 0.4784], ["La", 0.5846, 0.4207, 0.4902], ["La", 0.2392, 0.1378, 0.6707], ["H", 0.5743, 0.5315, 0.2242], ["H", 0.9338, 0.9686, 0.2482], ["H", 0.0822, 0.5681, 0.2102], ["H", 0.6738, 0.405, 0.2118], ["H", 0.7186, 0.808, 0.908], ["H", 0.8304, 0.5149, 0.9031], ["H", 0.192, 0.1324, 0.8971], ["H", 0.8967, 0.3056, 0.9163]]}, "definitions": "The barrier for holes is the channel's valence edge less the insulator's, and that for electrons is the insulator's conduction edge less the channel's. By our own rule, the glass's valence edge passes over one filled level for every 20 anions, which in oxides usually puts it 0.2 to 0.7 eV under the highest, and with nitrogen can put it further. Its conduction edge passes over up to as many empty levels that are spread over fewer than ten atoms.", "run_times": ["r²SCAN and HSE06 on the channel in our DFT code, 2 runs (3 to 12 atoms): 8 to 30 s each on 16 vCPUs (AMD EPYC, Intel Xeon).", "melt, quench and vibrations of the glass with PET-MAD, 6 runs (95 atoms): 1,650 to 1,878 s each on 4 vCPUs (AMD EPYC).", "r²SCAN relaxation of the glass in our DFT code, 6 runs (95 atoms): 185 to 616 s each on 16 vCPUs (AMD EPYC, Intel Xeon).", "levels of the glass in our DFT code, once with HSE06 and twice with dielectric-dependent PBE0, 6 runs (95 atoms): 263 to 731 s each on 16 vCPUs (AMD EPYC, Intel Xeon).", "melt and quench of the film with PET-MAD, 16 runs (117 atoms): 627 to 2,096 s each on 4 vCPUs (AMD EPYC, Intel Xeon).", "relaxation of the sheet on the film with PET-MAD and D3, 16 runs (153 atoms): 317 to 634 s each on 4 vCPUs (AMD EPYC).", "r²SCAN+rVV10 relaxation of the stack in our DFT code, 16 runs (153 atoms): 85 to 170 s each on 16 vCPUs (AMD EPYC)."]}